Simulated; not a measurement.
{"formula": "Pd5AuSb", "space_group": "P4/mmm", "property": "plasma frequency and Fermi velocity", "method": {"name": "r²SCAN", "program": "The DFT code and BoltzTraP2 26.3.1", "known_error": "In our tests on 28 metals, its plasma frequencies missed the measured ones by 13% in the median and were mostly too high, most of all in the magnets Fe and FeSn, at 1.7 and 2.6 times the measured."}, "notes": ["BoltzTraP2 interpolated the bands from 405 irreducible k-points. The sums over the Fermi surface are at 300 K, without spin–orbit coupling. The plasma frequency is Drude's, unscreened. All electrons are taken to have one mean free path λ, which isn't calculated. Correlations that make electrons heavier are left out."], "values": {"plasma_frequency_eV": 5.87, "rms_fermi_velocity_1e5_m_per_s": 7.21, "resistivity_times_mean_free_path_1e-16_ohm_m2": 11.0, "lowest_plasma_frequency_eV": 5.6, "highest_plasma_frequency_eV": 6.38, "resistivity_times_mean_free_path_along_best_axis_1e-16_ohm_m2": 9.7, "resistivity_times_mean_free_path_along_worst_axis_1e-16_ohm_m2": 11.9}, "structure": {"cell": {"a": 4.015, "c": 7.398}, "sites": [["Pd", "1a", 0, 0, 0], ["Pd", "4i", 0, 0.5, 0.2703], ["Au", "1c", 0.5, 0.5, 0], ["Sb", "1b", 0, 0, 0.5]], "relaxed_in": "r²SCAN", "starting_structure": "a calculated one from the Alexandria database"}, "ground_state": {"method": "r²SCAN", "program": "dft", "energy_above_hull_meV_per_atom": 37, "magnetic_order": "none"}, "notes_on_the_results": {"notes": ["The plasma frequency is 5.60 eV in the ab plane and 6.38 along c, with a root mean square of 5.87. On their own k-mesh, these sums have 0.43 states per eV and atom at the Fermi level.", "The resistivity times λ is 11.9 × 10⁻¹⁶ Ω m² in the ab plane and 9.70 along c, with a harmonic mean of 11.0."]}, "run_times": {"this_property": ["r²SCAN single point with band energies, 2 runs (7 atoms, 384 k-points): 13 s (bands at 72 k-points) and 15 s (bands at 175 k-points) on 4 vCPUs (AMD EPYC).", "r²SCAN single point with band energies, 3 runs (7 atoms, 384 k-points): from 11 s to 13 s (both of those: bands at 320 k-points) on 16 vCPUs (AMD EPYC), summing to 35 s.", "BoltzTraP2, band interpolation and Boltzmann transport, 3 runs (7 atoms, 6 bands): from 10 s (175 irreducible k-points) to 11 s (72 irreducible k-points) on 4 vCPUs (AMD EPYC), summing to 31 s.", "Together these used 13 vCPU-minutes."]}}